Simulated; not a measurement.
{"formula": "CoAuTe2", "space_group": "R-3m", "property": "relaxed structure and formation energy", "method": {"name": "r²SCAN", "program": "our DFT code", "known_error": "On compounds other than oxides and halides in our tests, it missed measured formation enthalpies by 0.06 eV per atom and volumes by 1.6% on average. Its competing phases and elements may have used any of our builds. Put on one zero, their energies agreed within 0.13 meV per atom in nine of ten, but about one magnetic run in fifty ended in another state."}, "notes": ["A learned potential took the relaxation's first steps, and DFT finished it. No distortion of lower symmetry was looked for, except any that an order of spins or orbitals brings, so the crystal may be unstable against one.", "The values with spin–orbit coupling rest on a further run, with no atom moved and the spins started along c. All the others leave it out. In our tests on six compounds, our DFT code and VASP differed by 0.01 eV per atom on average in the coupling's effect on the formation energy.", "The hull is built from a list of measured and predicted phases of these elements, in the same method. Most of those were relaxed by a learned potential and then loosely by DFT, which in a few left the potential's cell as it was.", "In our tests the cohesive energies of 22 transition metals missed by 0.4 eV per atom on average, and a compound carries its elements' errors in proportion.", "The states at the Fermi level are averaged over about 0.1 eV.", "The formation energy is relative to ferromagnetic fcc Co (lower in r²SCAN than its usual form), fcc Au and trigonal Te.", "Our list of phases has no other structure of this formula, so none was compared."], "caution": "Some of these results are doubtful; see the notes after them.", "structure": {"cell": {"a": 3.817, "c": 23.306}, "sites": [["Co", "3a", 0, 0, 0], ["Au", "3b", 0, 0, 0.5], ["Te", "6c", 0, 0, 0.3886]], "relaxed_in": "r²SCAN", "before_relaxation": {"source": "a calculated one from the Alexandria database", "space_group": "R-3m", "cell": {"a": 3.825, "c": 23.506}, "sites": [["Co", "3a", 0, 0, 0], ["Au", "3b", 0, 0, 0.5], ["Te", "6c", 0, 0, 0.388]]}}, "values": {"formation_energy_eV_per_atom": -0.063, "energy_above_hull_meV_per_atom": 69, "cohesive_energy_eV_per_atom": 3.24, "band_gap_eV": 0.0, "states_at_fermi_level_per_eV_per_atom": 0.27, "unenhanced_sommerfeld_coefficient_mJ_per_K2_per_mol_of_atoms": 0.63, "density_g_per_cm3": 8.66, "volume_Å3_per_atom": 24.5, "magnetic_order": "ferromagnetic", "kind_of_order_is_decided_in_this_method": false, "net_moment_μB_per_formula_unit": 0.05, "formation_energy_with_spin_orbit_eV_per_atom": -0.045, "band_gap_with_spin_orbit_eV": 0.0, "states_at_fermi_level_with_spin_orbit_per_eV_per_atom": 0.28, "dimensions_of_bonding": 3, "is_polar": false, "nearest_neighbours_Å": {"Co–Te": 2.55, "Au–Te": 2.6}, "neighbours": {"Co": "6 Te at 2.55 Å [CoTe₆ octahedron, angles 83 to 97°]", "Au": "2 Te at 2.60 Å (180° apart)", "Te": "3 Co at 2.55 Å and 1 Au at 2.60 Å"}, "shortest_distances_of_other_pairs_Å": {"Co–Co": 3.82, "Au–Au": 3.82}, "lowest_mixture_of_other_formulas": [{"formula": "Co2AuTe4", "space_group": "Fd-3m", "share_of_atoms": 0.875, "formation_energy_eV_per_atom": -0.151, "structure_is_from": "Alexandria"}, {"formula": "Au", "share_of_atoms": 0.125}], "energy_above_that_mixture_meV_per_atom": 69}, "notes_on_the_results": {"notes": ["Its moments are too faint for the states to be ranked, so the kind of order isn't decided.", "Through its 6 Te, Co shares edges with 6 Co. That count leaves out Au.", "DFT often gives a metal weak moments that the real one lacks, so this one's may not be real.", "It has no gap, as the valence and conduction bands overlap, by at least 0.60 eV.", "With spin–orbit coupling it has no gap, as the valence and conduction bands, of both spins together, overlap by at least 1.01 eV. Without it there is none, as they overlap by at least 0.60 eV. The two overlaps come from different k-points, so a change in them needn't all be the coupling's."]}, "run_times": {"relaxation_and_ground_state": ["The learned potential PET-OMat, first guess at the structure, which DFT may not use (4 atoms): 7 s on 4 vCPUs (AMD EPYC).", "Our DFT code, r²SCAN single point, 7 runs: from 6 s (4 atoms, 432 k-points, light settings) to 19 s (8 atoms, 169 k-points, spin-polarised, light settings) on 4 vCPUs (AMD EPYC), summing to 72 s.", "Our DFT code, r²SCAN relaxation (4 atoms, 400 k-points, spin-polarised, 5 steps): 21 s on 4 vCPUs (AMD EPYC).", "Our DFT code, r²SCAN relaxation (4 atoms, 2,700 k-points, spin-polarised, 5 steps): 25 s on 16 vCPUs (AMD EPYC).", "Our DFT code, r²SCAN single point, 2 runs (8 atoms, 196 k-points, spin-polarised, light settings): 53 to 94 s each on 16 vCPUs (AMD EPYC).", "Our DFT code, r²SCAN single point with band energies, 4 runs (4 atoms, 2,700 k-points, spin-polarised): from 18 s (bands at 22 k-points) to 31 s (bands at 970 k-points) on 16 vCPUs (AMD EPYC), summing to 95 s.", "Our DFT code, r²SCAN single point with density of states, 2 runs (4 atoms, 1,350 k-points, spin-polarised): 14 to 17 s each on 16 vCPUs (AMD EPYC).", "Our DFT code, r²SCAN+SOC single point with density of states (4 atoms, 1,350 k-points): 32 s on 16 vCPUs (AMD EPYC).", "Our DFT code, r²SCAN+SOC single point with band energies (4 atoms, 1,350 k-points, bands at 10 k-points): 28 s on 16 vCPUs (AMD EPYC).", "Together these used 1.7 vCPU-hours."]}}